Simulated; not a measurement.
{"formula": "Ru2TaGe", "space_group": "I4/mmm", "property": "plasma frequency and Fermi velocity", "method": {"name": "r²SCAN", "program": "The DFT code and BoltzTraP2 26.3.1", "known_error": "In our tests on 28 metals, its plasma frequencies missed the measured ones by 13% in the median and were mostly too high, most of all in the magnets Fe and FeSn, at 1.7 and 2.6 times the measured."}, "notes": ["BoltzTraP2 interpolated the bands from 288 irreducible k-points. The sums over the Fermi surface are at 300 K, without spin–orbit coupling. The plasma frequency is Drude's, unscreened. All electrons are taken to have one mean free path λ, which isn't calculated. Correlations that make electrons heavier are left out.", "These are the figures of the magnetic order that is given, and can change much with that order.", "The remaining notes are on the crystal's structure and ground state.", "The magnetic orders were compared without spin–orbit coupling, which is strong on Ru, and can change which is lowest.", "r²SCAN can give a metal moments that are too large, or that the real one lacks, and can choose the wrong order."], "caution": "The crystal's structure or ground state is in some doubt; see the notes after the results.", "structure": {"cell": {"a": 4.445, "c": 5.963}, "sites": [["Ru", "4d", 0, 0.5, 0.25], ["Ta", "2a", 0, 0, 0], ["Ge", "2b", 0, 0, 0.5]], "relaxed_in": "r²SCAN", "starting_structure": "a calculated one from the Materials Project"}, "values": {"plasma_frequency_eV": 3.19, "rms_fermi_velocity_1e5_m_per_s": 3.76, "resistivity_times_mean_free_path_1e-16_ohm_m2": 19.4, "lowest_plasma_frequency_eV": 2.34, "highest_plasma_frequency_eV": 3.54, "resistivity_times_mean_free_path_along_best_axis_1e-16_ohm_m2": 15.4, "resistivity_times_mean_free_path_along_worst_axis_1e-16_ohm_m2": 39.8, "spin_polarisation_of_current_percent": 63}, "ground_state": {"method": "r²SCAN", "program": "dft", "energy_above_hull_meV_per_atom": 77, "magnetic_order": "ferromagnetic", "kind_of_order_is_decided_in_this_method": false}, "notes_on_the_results": {"notes": ["The plasma frequency is 3.54 eV in the ab plane and 2.34 along c, with a root mean square of 3.19.", "The resistivity times λ is 15.4 × 10⁻¹⁶ Ω m² in the ab plane and 39.8 along c, with a harmonic mean of 19.4.", "The mean plasma frequency is 2.89 eV for the majority spin and 1.37 eV for the minority spin, which add in squares. In these sums the two spins have 0.37 and 0.03 states per eV and atom, with root-mean-square velocities of 3.55 and 5.56 × 10⁵ m/s. With one relaxation time, the current's spin polarisation is 63%, in favour of the majority spin.", "The remaining notes are on the crystal's structure and ground state.", "The crystal's relaxation began in space group Fm-3m with 4 atoms in the primitive cell, and didn't keep that symmetry.", "Another structure of this formula, one from OQMD in space group I4/mmm too, with much the same sites, lies 44 meV per atom below the crystal.", "The magnetic order is undecided, since the lowest states are too close to rank with confidence."]}, "run_times": {"this_property": ["r²SCAN single point with band energies (4 atoms, 15×15×15 k-mesh, bands at 126 k-points, spin-polarised): 31 s on 4 vCPUs (AMD EPYC).", "r²SCAN single point with band energies, 2 runs (4 atoms, 15×15×15 k-mesh, spin-polarised): 12 s (bands at 288 k-points) and 12 s (bands at 320 k-points) on 16 vCPUs (AMD EPYC).", "BoltzTraP2, band interpolation and Boltzmann transport, 2 runs (4 atoms, 11 bands): 8 s (126 irreducible k-points) and 9 s (288 irreducible k-points) on 4 vCPUs (AMD EPYC).", "Together these used 9.6 vCPU-minutes."]}}